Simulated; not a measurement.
{"material": "AlN with Mg on 8.33% of the cation sites and Zr on 8.33% of the cation sites, stress-free", "series": ["AlN with 4 Mg on cation sites and 4 X on cation sites, in a cell of 48 formula units, stress-free: the element X changes", "AlN with n Mg on cation sites and n Zr on cation sites, in a cell of 48 formula units, stress-free: the number n changes", "Wurtzites with 4 Mg on cation sites and 4 Zr on cation sites, in a cell of 48 formula units, stress-free: the host changes", "AlN with 4 X on cation sites and 4 Zr on cation sites, in a cell of 48 formula units, stress-free: the element X changes"], "method": "Plane-wave PAW DFT in our DFT code, with static nuclei, in a neutral periodic cell of 48 formula units, Al40Mg4Zr4N48. Structures were searched with the learned potential PET-MAD, which also proposed the steps, and relaxed on r²SCAN+rVV10's forces at the k-point (¼, ¼, ¼). Values in r²SCAN, PBEsol and LDA are each relaxed again in that functional, on its own lattice, and HSE06's are single points on the r²SCAN+rVV10 structures. Energies, gaps and charges are taken on four k-points that include Γ, after a search for lower electronic states, which also tries spin in the main method, and in the others if the gap is narrow. A gap is between the last filled and the first empty level there, a defect's included. The smooth cutoff is centred at 570 eV, or 510 eV in HSE06. The cell's size and c/a are free, and it keeps its hexagonal or cubic shape. The cations are in one fixed quasi-random arrangement. Coordinations are Hoppe's effective ones, with their weighted bond lengths. The layered structure is the wurtzite's own cell, relaxed with each column's mean buckling held at zero, so it needn't be a minimum. Rock salt and zinc blende have a quasi-random arrangement of their own. Two cells' levels are lined up by the mean electrostatic potential at their N atoms. There is no vibrational, surface or interface energy.", "known_errors": ["The checks against measurements give mean differences, for r²SCAN+rVV10 unless another method is named. Our marks were set beforehand. A value's is in brackets, and changes between compositions or stresses have to be within 50% of their size, with 80% going the right way.", "The lattice constant a, against AlScN and GaScN films: 0.8% off on 13 values (mark 1%); the changes are 31% off; 9 of 9 go the right way. This met our marks.", "The ratio c/a, against AlScN, AlBN, GaScN and ZnMgO films: 0.9% off on 20 values (mark 1.5%); the changes are 33% off; 12 of 12 go the right way. This met our marks.", "The HSE06 gap, against AlScN, AlBN, AlYN and ZnMgO films: 12% off on 13 values (mark 10%); the changes are 39% off; 7 of 8 go the right way. This missed our marks.", "The dopant's share past which rock salt is lower than wurtzite, against where it first appears in films: 33% off on 4 values (mark 25%). This missed our marks. It's 49% against 35 to 40% in AlScN, 37% against 58% in ZnMgO, and 19% against 30% in AlCrN.", "Other dopants weren't checked, nor the effects of vacancies or strain.", "VASP's r²SCAN+rVV10 differs by 1% on 7 energies (of 339 meV per formula unit on average).", "In undoped crystals, on 33 energies (of 350 meV per formula unit on average), the differences from the RPA are 3% for r²SCAN+rVV10, 5% for r²SCAN, 9% for PBEsol, 6% for LDA and 4% for HSE06.", "A doped cell's stress-free phases are searched twice, the second time harder. So a lower form may remain.", "Another quasi-random arrangement of the dopants changed 36 energies between phases by 5% on average, and 27 meV per formula unit at most."], "energy_over_the_wurtzite_phase_meV_per_formula_unit": {"layered hexagonal (held flat)": {"r²SCAN+rVV10": 149.8, "r²SCAN": 159.5, "PBEsol": 116.7, "LDA": 112.0, "HSE06": 146.3, "methods_agree_on_the_sign": "yes"}, "rock salt": {"r²SCAN+rVV10": 224.8, "r²SCAN": 267.1, "PBEsol": 137.7, "LDA": 122.6, "HSE06": 218.1, "methods_agree_on_the_sign": "yes"}, "zinc blende": {"r²SCAN+rVV10": 55.6, "r²SCAN": 55.5, "PBEsol": 51.9, "LDA": 53.2, "HSE06": 60.2, "methods_agree_on_the_sign": "yes"}}, "lowest_of_these": {"r²SCAN+rVV10": "wurtzite", "r²SCAN": "wurtzite", "PBEsol": "wurtzite", "LDA": "wurtzite", "HSE06": "wurtzite"}, "changes": {"from": "AlN, stress-free", "the layered hexagonal (held flat) phase's energy over the wurtzite phase's, in meV per formula unit": {"r²SCAN+rVV10": -67.6, "r²SCAN": -67.9, "PBEsol": -68.0, "LDA": -69.2, "HSE06": -69.6, "methods_agree_on_the_sign": "yes"}, "the rock salt phase's energy over the wurtzite phase's, in meV per formula unit": {"r²SCAN+rVV10": -76.1, "r²SCAN": -75.1, "PBEsol": -71.0, "LDA": -71.4, "HSE06": -72.3, "methods_agree_on_the_sign": "yes"}, "the zinc blende phase's energy over the wurtzite phase's, in meV per formula unit": {"r²SCAN+rVV10": 7.7, "r²SCAN": 7.2, "PBEsol": 7.4, "LDA": 8.1, "HSE06": 7.9, "methods_agree_on_the_sign": "yes"}, "the wurtzite phase's gap, in eV": {"r²SCAN+rVV10": -1.96, "r²SCAN": -1.96, "PBEsol": -1.59, "LDA": -1.91, "HSE06": -1.9, "methods_agree_on_the_sign": "yes"}, "the wurtzite phase's last filled and first empty levels, in eV": {"HSE06": [0.47, -1.43]}}, "phases": {"wurtzite": {"search": "PET-MAD relaxed 51 starts, of which 51 kept this phase, and r²SCAN+rVV10 refined 2.", "r²SCAN+rVV10": {"a_A": 3.174, "c_A": 5.004, "c_over_a": 1.576, "mean_u": 0.3864, "least_and_most_buckling_of_a_column_A": [0.33, 0.64], "volume_per_cation_site_A3": 21.83, "by_element": {"Al": {"coordination": 4.0, "bond_A": 1.896, "bader_charge_e": 2.5}, "Mg": {"coordination": 4.0, "bond_A": 2.055, "bader_charge_e": 1.7}, "Zr": {"coordination": 4.0, "bond_A": 2.056, "bader_charge_e": 2.29}, "N": {"coordination": 3.9, "bond_A": 1.915, "bader_charge_e": -2.41}}}, "r²SCAN": {"a_A": 3.178, "c_A": 5.013}, "PBEsol": {"a_A": 3.183, "c_A": 5.007}, "LDA": {"a_A": 3.158, "c_A": 4.965}, "gap_eV": {"r²SCAN+rVV10": 2.93, "r²SCAN": 2.94, "PBEsol": 2.52, "LDA": 2.51, "HSE06": 3.73}}, "layered hexagonal (held flat)": {"r²SCAN+rVV10": {"a_A": 3.349, "c_A": 4.236, "c_over_a": 1.265, "mean_u": 0.5, "least_and_most_buckling_of_a_column_A": [0.0, 0.0], "volume_per_cation_site_A3": 20.57, "by_element": {"Al": {"coordination": 4.5, "bond_A": 1.952, "bader_charge_e": 2.52}, "Mg": {"coordination": 4.9, "bond_A": 2.083, "bader_charge_e": 1.71}, "Zr": {"coordination": 4.8, "bond_A": 2.088, "bader_charge_e": 2.32}, "N": {"coordination": 4.5, "bond_A": 1.971, "bader_charge_e": -2.44}}}, "r²SCAN": {"a_A": 3.352, "c_A": 4.243}, "PBEsol": {"a_A": 3.36, "c_A": 4.234}, "LDA": {"a_A": 3.335, "c_A": 4.193}, "gap_eV": {"r²SCAN+rVV10": 2.25, "r²SCAN": 2.26, "PBEsol": 1.88, "LDA": 1.86, "HSE06": 3.02}, "last_filled_and_first_empty_levels'_shifts_from_the_wurtzite_phase_eV": {"HSE06": [0.89, 0.19]}}, "rock salt": {"search": "PET-MAD relaxed 51 starts, of which 51 kept this phase, and r²SCAN+rVV10 refined 2.", "r²SCAN+rVV10": {"a_A": 4.124, "volume_per_cation_site_A3": 17.54, "by_element": {"Al": {"coordination": 5.9, "bond_A": 2.04, "bader_charge_e": 2.54}, "Zr": {"coordination": 5.9, "bond_A": 2.141, "bader_charge_e": 2.36}, "Mg": {"coordination": 5.9, "bond_A": 2.127, "bader_charge_e": 1.71}, "N": {"coordination": 5.8, "bond_A": 2.054, "bader_charge_e": -2.45}}}, "r²SCAN": {"a_A": 4.13}, "PBEsol": {"a_A": 4.132}, "LDA": {"a_A": 4.097}, "gap_eV": {"r²SCAN+rVV10": 2.31, "r²SCAN": 2.33, "PBEsol": 1.85, "LDA": 1.82, "HSE06": 3.04}, "last_filled_and_first_empty_levels'_shifts_from_the_wurtzite_phase_eV": {"HSE06": [0.49, -0.2]}}, "zinc blende": {"search": "PET-MAD relaxed 51 starts, of which 51 kept this phase, and r²SCAN+rVV10 refined 2.", "r²SCAN+rVV10": {"a_A": 4.443, "volume_per_cation_site_A3": 21.93, "by_element": {"Al": {"coordination": 4.0, "bond_A": 1.899, "bader_charge_e": 2.49}, "Zr": {"coordination": 4.0, "bond_A": 2.049, "bader_charge_e": 2.26}, "Mg": {"coordination": 4.0, "bond_A": 2.054, "bader_charge_e": 1.69}, "N": {"coordination": 3.9, "bond_A": 1.917, "bader_charge_e": -2.4}}}, "r²SCAN": {"a_A": 4.449}, "PBEsol": {"a_A": 4.452}, "LDA": {"a_A": 4.417}, "gap_eV": {"r²SCAN+rVV10": 2.55, "r²SCAN": 2.58, "PBEsol": 2.08, "LDA": 2.09, "HSE06": 3.27}, "last_filled_and_first_empty_levels'_shifts_from_the_wurtzite_phase_eV": {"HSE06": [0.16, -0.31]}}}, "r²SCAN+rVV10_structure_of_the_wurtzite_phase": {"cell_A": [[9.523, 0.0, 0.0], [0.0, 10.996, 0.0], [0.0, 0.0, 10.007]], "fractional_positions": {"Al": "0.9997 0.9997 0.9982; 0.1656 0.2464 0.9980; 0.0018 0.1612 0.2511; 0.1641 0.4075 0.2488; 0.9986 0.9987 0.5020; 0.1630 0.2449 0.5021; 0.9996 0.1654 0.7500; 0.1636 0.4116 0.7528; 0.0059 0.5030 0.9941; 0.1596 0.7561 0.9946; 0.0022 0.6730 0.2543; 0.1624 0.9256 0.2520; 0.9963 0.5006 0.5085; 0.1605 0.7588 0.5057; 0.0002 0.6686 0.7496; 0.1651 0.9202 0.7507; 0.3324 0.0003 0.9973; 0.5012 0.2482 0.9992; 0.3317 0.1681 0.2497; 0.5014 0.4021 0.2483; 0.5030 0.2425 0.5022; 0.3341 0.1627 0.7503; 0.3326 0.4917 0.0006; 0.4992 0.7561 0.9895; 0.5014 0.9299 0.2547; 0.5032 0.7587 0.5108; 0.4982 0.9200 0.7510; 0.8325 0.2451 0.9926; 0.6661 0.1587 0.2524; 0.6694 0.9979 0.5023; 0.8333 0.2452 0.5063; 0.6650 0.1652 0.7501; 0.8353 0.4163 0.7549; 0.6624 0.4985 0.9900; 0.8396 0.7537 0.9929; 0.8364 0.9239 0.2525; 0.6725 0.4984 0.5133; 0.8369 0.7528 0.5080; 0.6701 0.6696 0.7517; 0.8358 0.9180 0.7513", "Mg": "0.3321 0.0027 0.4989; 0.5015 0.4095 0.7523; 0.3306 0.6697 0.7568; 0.6672 0.0002 0.9960", "Zr": "0.3269 0.6709 0.2273; 0.3325 0.4956 0.4954; 0.8383 0.4120 0.2425; 0.6687 0.6745 0.2466", "N": "0.9992 0.0026 0.1895; 0.1615 0.2471 0.1890; 0.9971 0.1648 0.4415; 0.1469 0.4099 0.4373; 0.9988 0.0028 0.6910; 0.1646 0.2478 0.6925; 0.0000 0.1660 0.9401; 0.1660 0.4134 0.9438; 0.0157 0.5101 0.1868; 0.1501 0.7636 0.1867; 0.9987 0.6642 0.4436; 0.1531 0.9146 0.4367; 0.0003 0.4994 0.6973; 0.1544 0.7576 0.6919; 0.0012 0.6656 0.9396; 0.1650 0.9191 0.9428; 0.3311 0.0028 0.1936; 0.5032 0.2418 0.1916; 0.3315 0.1836 0.4355; 0.5200 0.4100 0.4394; 0.3303 0.9991 0.7024; 0.4994 0.2352 0.6869; 0.3326 0.1681 0.9439; 0.4976 0.4155 0.9562; 0.3333 0.4819 0.2021; 0.5010 0.7697 0.1823; 0.3334 0.6807 0.4415; 0.5121 0.9134 0.4401; 0.3209 0.4938 0.6921; 0.5109 0.7546 0.6961; 0.3294 0.6632 0.9758; 0.4883 0.9141 0.9378; 0.6700 0.9985 0.2020; 0.8341 0.2357 0.1868; 0.6709 0.1647 0.4427; 0.8343 0.4151 0.4497; 0.6701 0.9994 0.6937; 0.8344 0.2513 0.6949; 0.6662 0.1784 0.9364; 0.8368 0.4176 0.9520; 0.6555 0.4957 0.1847; 0.8470 0.7580 0.1872; 0.6687 0.6648 0.4525; 0.8350 0.9143 0.4436; 0.6790 0.5053 0.6988; 0.8353 0.7509 0.6951; 0.6684 0.6681 0.9491; 0.8460 0.9122 0.9374"}}, "run_times": ["one phase's search with PET-MAD, and its r²SCAN+rVV10 relaxations in our DFT code (96 atoms): 162 s on 4 vCPUs (AMD EPYC).", "one phase's search with PET-MAD, and its r²SCAN+rVV10 relaxations in our DFT code, 5 runs (96 atoms): 120 to 196 s each on 8 vCPUs (AMD EPYC).", "one route's r²SCAN+rVV10 relaxations and elastic bands in our DFT code, with starts and steps from PET-MAD (96 atoms): 654 s on 8 vCPUs (AMD EPYC).", "r²SCAN+rVV10 single points in our DFT code, with a search for lower electronic states and Bader charges (96 atoms): 385 s on 16 vCPUs (AMD EPYC).", "the phases, bands and saddle relaxed again in r²SCAN, in our DFT code, with steps from PET-MAD (96 atoms): 471 s on 8 vCPUs (AMD EPYC).", "r²SCAN single points in our DFT code, with a search for lower electronic states (96 atoms): 160 s on 16 vCPUs (AMD EPYC).", "the phases, bands and saddle relaxed again in PBEsol, in our DFT code, with steps from PET-MAD (96 atoms): 356 s on 8 vCPUs (AMD EPYC).", "PBEsol single points in our DFT code, with a search for lower electronic states (96 atoms): 51 s on 16 vCPUs (AMD EPYC).", "the phases, bands and saddle relaxed again in LDA, in our DFT code, with steps from PET-MAD (96 atoms): 473 s on 8 vCPUs (AMD EPYC).", "LDA single points in our DFT code, with a search for lower electronic states (96 atoms): 25 s on 16 vCPUs (AMD EPYC).", "HSE06 single points in our DFT code, with a search for lower electronic states (96 atoms): 29 s on one H200."]}